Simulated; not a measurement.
{"film": "amorphous Ge₂As₃Se₅", "guest": "Rb", "method": "Plane-wave PAW DFT in our DFT code, at Γ, in fixed periodic cells with one added atom of the guest. Many starts were proposed by a learned potential, and r²SCAN found every structure here, with a cutoff of 330 eV, coarse grids and a held total spin. Energies are single points at those structures, with a free spin and the program's search for lower electronic states, in r²SCAN, r²SCAN+rVV10 and PBEsol at 570 eV, and in HSE06 and DD-PBE0 at 510 eV. (The cutoffs are smooth, and the program's warnings quote their upper ends, 10% higher.) Another method may prefer another site, spin or path than r²SCAN's. DD-PBE0 is PBE0 with 1/ε∞ of exact exchange, here 0.14. A full shell with a wide gap was tested for a magnetic state only in r²SCAN. There is no spin–orbit coupling, and no thermal or zero-point term. A cell's highest filled and lowest empty Kohn–Sham levels are given where they lie at the guest, shifted for its images, which can put them outside the gap.", "cells": "The film is modelled by 6 periodic cells, with no surface, which were chosen from 10 for a low energy and a wide gap. First a learned NEP potential quenched them from the melt at a median rate of about 0.5 K/ps under 0.3 GPa, and the learned PET-MAD-S 1.6 annealed those. r²SCAN, in an earlier build of our DFT code, then aged each by keeping whichever of over 100 local disturbances lowered it, and r²SCAN+rVV10 relaxed it to zero stress. This record uses 2 of them.", "check_against_measurements": "We found no measured energy of solution or charge level to check these against. In As₂Se₃, cells with Cu, Ag or Au are stablest at −1 at mid-gap, while tracers of all three drift as about +1 in the real glass. In HSE06, +1 lies under 0.1 eV higher (4% of the gap or less). The guest's Bader charge is nearly the same at both, so the glass holds the two further electrons. Ten ions' bonds in silica, two silicate glasses and As₂Se₃ were a mean of 3.7% from those in X-ray absorption, and mostly too long, which missed our mark of 3%. The measured ions have compensating charges nearby, which these lack, and six are in a glass of another composition.", "known_errors": "Cells scatter by a median 0.14 eV, and in 10 trials another seed's first search moved the stablest energy by a mean of 0.15 eV (each about 6% of a typical one), and at worst by 0.65 eV. In cells four times as large, 9 energies at charge +1 moved by a mean of 0.02 eV (about 1%), 16 at +2 by 0.10 eV (2%), and 10 at higher charges by 0.25 eV (5%), and at worst by 0.53 eV. About a tenth of charged sites have a potential that is centred away from the guest, and can be further off. VASP's r²SCAN, at the same structures, differed from 21 energies of solution by a mean of 0.04 eV (1.5%). A search twice as hard found a site over 0.1 eV lower for 16 of 81 charges, and ended that much higher for 3. Real films have rarer and deeper sites, and other defects, than a few small cells do, and their density may differ.", "film_alone": {"atoms_in_a_cell": {"As": 30, "Ge": 20, "Se": 50}, "density_g_per_cm3": 4.48, "r²SCAN_permittivity_at_Γ_as_a_median_of_three_cells": {"static": 9.21, "optical": 6.99}, "gap_at_Γ_eV": {"r²SCAN": 1.32, "r²SCAN+rVV10": 1.31, "PBEsol": 1.06, "HSE06": 1.78, "DD-PBE0": 1.85}, "flaws_summed_over_these_cells": {"As with 4 bonds": 1, "Ge with 3 bonds": 2, "Ge with 2 bonds": 2, "Se with 3 bonds": 3, "Se with 1 bonds": 2}}, "definitions": "An energy of solution is that of moving one atom from its own crystal (bcc Rb, relaxed in each semilocal method on a dense mesh), or from the vacuum, to the lowest site found in a cell. Any electrons go to or from the middle of that method's gap. A real contact sets another Fermi level, and each eV higher adds the charge × 1 eV, so a negative energy needn't mean that the metal dissolves. A charge is the whole cell's, and needn't be the guest's oxidation state. Its images are corrected by Kumagai and Oba's scheme. Charges from 0 to +1 were tried. A learned potential relaxed over 100 starts in a cell, in its voids and its bonds, and at each charge r²SCAN relaxed the lowest few and some others. The guest replaces no atom, so a slow reaction with the film could end lower. A charge has values only if r²SCAN leaves no loose electron, hole or spin in the film in at least half of the cells, though the film's own bonds may take up or give a pair of electrons. A level under 0 or over the gap lies in a band. Two of the film's atoms count as bonded up to 0.33 Å over their covalent radii's sum, unless both are Si, Ge, B or P and they share two or more N, O or C neighbours. A bond is listed as broken or made only if their distance also changes by over 0.5 Å, and a metal's contacts with metals, Si or Ge aren't listed.", "stablest_charge_at_mid-gap": {"r²SCAN": "+1", "r²SCAN+rVV10": "+1", "PBEsol": "+1", "HSE06": "+1", "DD-PBE0": "+1"}, "its_mean_energy_of_solution_eV": {"from_its_crystal": {"r²SCAN": -2.19, "r²SCAN+rVV10": -2.41, "PBEsol": -2.05}, "from_the_free_atom": {"r²SCAN": -2.93, "r²SCAN+rVV10": -3.24, "PBEsol": -2.89, "HSE06": -2.75, "DD-PBE0": -2.63}}, "references'_moments_μB": {"the_free_atom": 1.0}, "methods_agree_on": {"the_sign_from_its_crystal": true, "the_sign_from_the_free_atom": true}, "by_charge": {"+1": {"mean_from_its_crystal_eV": {"r²SCAN": -2.19, "r²SCAN+rVV10": -2.41, "PBEsol": -2.05}, "mean_from_the_free_atom_eV": {"r²SCAN": -2.93, "r²SCAN+rVV10": -3.24, "PBEsol": -2.89, "HSE06": -2.75, "DD-PBE0": -2.63}, "r²SCAN_lowest_sites": {"cell 1": {"from_its_crystal_eV": -2.35, "charge_correction_in_that_eV": 0.18, "film's_bonds_changed": "none", "neighbours_Å": "Se 3.41, Se 3.42, Se 3.54, Se 3.57, Se 3.58, Se 3.60, As 3.60, Se 3.65, Se 3.81", "guest's_Bader_charge_e": 0.83, "cell's_moment_μB": 0, "atoms_within_3.6_Å_of_the_guest_xyz": "Se 2.48 -1.48 1.81; Se 2.92 1.69 -0.57; Se -2.26 2.48 -1.12; Se 0.78 1.24 -3.25; Se -2.94 -1.49 1.41; Se 0.70 2.99 1.87"}, "cell 2": {"from_its_crystal_eV": -2.03, "charge_correction_in_that_eV": 0.19, "film's_bonds_changed": {"broken": {"As–Se": 1}, "made": {"As–Se": 1}}, "neighbours_Å": "Se 3.34, As 3.41, Se 3.41, Se 3.53, Se 3.54, Se 3.57, Se 3.89", "guest's_Bader_charge_e": 0.83, "cell's_moment_μB": 0, "atoms_within_3.6_Å_of_the_guest_xyz": "Se -2.64 1.43 -1.47; As 2.98 -1.51 -0.65; Se 0.38 1.16 3.18; Se -1.91 -2.48 -1.64; Se -3.09 -0.83 1.49; Se 1.21 3.33 -0.41"}}}}, "charges_with_no_value": {"0": "In r²SCAN an electron lies in the film, away from the guest, in most or all of the cells."}, "doubts": ["Some of these results are doubtful; see the notes after them."], "notes_on_the_results": {"doubts": ["At charge +1 in cell 2, the guest binds to or undoes a flaw of the cell's own (Se with 1 bonds, Se with 3 bonds), which may hold some of the charge, and may be rarer in a real film.", "At charge +1 in cell 2, the film ends 0.20 eV lower in r²SCAN once the guest is taken out again, and that gain isn't counted."]}, "run_times": ["the guest's starting places, by geometry alone, 2 runs: 8 to 10 s each on 4 vCPUs (AMD EPYC 9755).", "relaxations with a learned potential, and not DFT, 8 runs (101 atoms): 2 to 10 s each on one shared H100.", "relaxations at each charge, in r²SCAN at the searches' cutoff, in our DFT code, 2 runs (101 atoms): 55 to 64 s each on one H100.", "single points in r²SCAN, then r²SCAN+rVV10, then PBEsol, with the search for lower states, in our DFT code, 4 runs (100 to 101 atoms): 223 to 940 s each on 8 vCPUs (AMD EPYC, AMD EPYC 9755, Intel Xeon).", "single points in HSE06, then DD-PBE0, with the search for lower states, in our DFT code, 2 runs (100 atoms): 1,172 to 3,849 s each on 16 vCPUs (AMD EPYC, Intel Xeon).", "single points in HSE06, then DD-PBE0, with the search for lower states, in our DFT code, 2 runs (101 atoms): 46 to 48 s each on one H100.", "relaxations of the film with the guest taken out, in r²SCAN at the searches' cutoff, in our DFT code, 2 runs (100 atoms): 298 to 299 s each on 4 vCPUs (AMD EPYC 9755).", "single points in r²SCAN, with the search for lower states, in our DFT code (100 atoms): 185 s on 8 vCPUs (AMD EPYC 9755).", "the free atom in r²SCAN, in our DFT code (1 atoms): 24 s on 8 vCPUs (AMD EPYC).", "the free atom in r²SCAN+rVV10, in our DFT code (1 atoms): 31 s on 8 vCPUs (AMD EPYC).", "the free atom in PBEsol, in our DFT code (1 atoms): 10 s on 8 vCPUs (AMD EPYC).", "the free atom in HSE06, in our DFT code (1 atoms): 27 s on 8 vCPUs (AMD EPYC).", "the free atom in DD-PBE0, in our DFT code (1 atoms): 48 s on 8 vCPUs (AMD EPYC 9755).", "the guest's own crystal, relaxed in r²SCAN, in our DFT code (1 atoms): 12 s on 8 vCPUs (AMD EPYC).", "the guest's own crystal, relaxed in r²SCAN+rVV10, in our DFT code (1 atoms): 15 s on 8 vCPUs (AMD EPYC).", "the guest's own crystal, relaxed in PBEsol, in our DFT code (1 atoms): 9 s on 8 vCPUs (AMD EPYC)."]}